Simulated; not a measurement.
{"formula": "Y3PtGe3", "space_group": "C2/m", "property": "Bader charges", "method": {"name": "r²SCAN, with Bader's analysis of the density", "program": "our DFT code", "known_error": "In our tests on over 100 crystals, our DFT code's and VASP's mean charges of an element differed by 0.01 e in the median, and by about 0.3 e at most, in perchlorates, where our DFT code's match a calculation with all the electrons."}, "notes": ["Sites are numbered by element in the order of the structure's list, and are given only where an element's atoms differ by 0.05 e or more.", "A Bader charge is not an oxidation state: in a salt it's usually smaller, and in an alloy it also counts how the atoms share the space.", "Our own script averages the atoms' charges, and gives any maximum of the density on a bond between two like atoms of a non-metal or metalloid to those atoms.", "Electrons between the atoms, as in an electride, count as an atom's unless the density has a maximum there.", "The values leave out spin–orbit coupling."], "structure": {"cell": {"a": 10.58, "b": 4.307, "c": 14.005, "beta": 110.15}, "sites": [["Y", "4i", 0.0351, 0, 0.3794], ["Y", "4i", 0.101, 0, 0.9239], ["Y", "4i", 0.2445, 0, 0.2279], ["Pt", "4i", 0.2481, 0, 0.6118], ["Ge", "4i", 0.3659, 0, 0.4611], ["Ge", "4i", 0.3775, 0, 0.9245], ["Ge", "4i", 0.4676, 0, 0.7701]], "relaxed_in": "r²SCAN", "starting_structure": "a calculated one from the Alexandria database"}, "values": {"mean_charges_e": {"Y": 1.62, "Pt": -1.52, "Ge": -1.11}, "charges_of_unlike_sites_e": {"Y1": 1.7, "Y2": 1.52, "Y3": 1.64, "Ge1": -0.39, "Ge2": -1.57, "Ge3": -1.38}, "mean_basin_volumes_Å3": {"Y": 16.3, "Pt": 25.4, "Ge": 25.2}}, "ground_state": {"method": "r²SCAN", "program": "our DFT code", "energy_above_hull_meV_per_atom": 13, "magnetic_order": "none"}, "run_times": {"this_property": ["Our DFT code, r²SCAN single point with Bader charges (14 atoms, 288 k-points): 17 s on 16 vCPUs (AMD EPYC)."]}}